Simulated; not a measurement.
{"formula": "W2MoAl4Ge2", "space_group": "C2", "property": "electric field gradients and quadrupole couplings", "method": {"name": "r²SCAN", "program": "dft", "known_error": "In our tests on 74 crystals, 83 quadrupole couplings of various elements lay typically 10% from the measured ones, and within 25% four times in five, though small ones can be far off."}, "notes": ["The gradients are for atoms at rest. Vzz is the tensor's principal value of largest size. A coupling is the size of eQVzz/h, for the isotope's tabulated quadrupole moment Q (Stone, IAEA, INDC(NDS)-0833, 2021). A site's number counts its element's sites in the structure's order.", "Spin–orbit coupling is left out, which can move the gradients at and beside W. In our tests it moved some heavy elements' by next to nothing, and Bi's in Bi₂Se₃ by over half.", "We haven't compared a gradient at W with measurement, so the known error doesn't cover it."], "caution": "Some of these results are doubtful; see the notes after them.", "structure": {"cell": {"a": 4.819, "b": 8.37, "c": 6.701, "beta": 90.81}, "sites": [["W", "4c", 0.2248, 0, 0.6544], ["Mo", "2a", 0, 0.2337, 0], ["Al", "2a", 0, 0.5654, 0], ["Al", "2a", 0, 0.9014, 0], ["Al", "4c", 0.2345, 0.3288, 0.6713], ["Ge", "4c", 0.2293, 0.6693, 0.6721]], "relaxed_in": "r²SCAN", "starting_structure": "a calculated one, made by putting other elements into a structure from the Materials Project or the Crystallography Open Database and relaxing it with the learned potential PET-OMat"}, "values": {"sites": {"W": {"Vzz_1e21_V_per_m2": -11.5, "asymmetry": 0.41}, "Mo": {"Vzz_1e21_V_per_m2": -7.63, "asymmetry": 0.48, "isotope": "95Mo", "quadrupole_coupling_size_MHz": 4.06, "highest_NQR_line_MHz": 1.17}, "Al1": {"Vzz_1e21_V_per_m2": -2.27, "asymmetry": 0.58, "Vzz_axis": "at 79° to its shortest bond (to Ge)", "isotope": "27Al", "quadrupole_coupling_size_MHz": 8.04, "highest_NQR_line_MHz": 2.28}, "Al2": {"Vzz_1e21_V_per_m2": -1.05, "asymmetry": 0.81, "Vzz_axis": "at 62° to its shortest bond (to Al)", "isotope": "27Al", "quadrupole_coupling_size_MHz": 3.74, "highest_NQR_line_MHz": 1.02}, "Al3": {"Vzz_1e21_V_per_m2": -2.74, "asymmetry": 0.23, "Vzz_axis": "at 69° to its shortest bond (to Al)", "isotope": "27Al", "quadrupole_coupling_size_MHz": 9.72, "highest_NQR_line_MHz": 2.89}, "Ge": {"Vzz_1e21_V_per_m2": -6.03, "asymmetry": 0.24, "isotope": "73Ge", "quadrupole_coupling_size_MHz": 28.6, "highest_NQR_line_MHz": 4.74}}}, "ground_state": {"method": "r²SCAN", "program": "dft", "energy_above_hull_meV_per_atom": 55, "magnetic_order": "none"}, "notes_on_the_results": {"notes": ["By Löwdin's projections, Al1's p orbital along the axis of Vzz holds 0.82 electrons, and the two across it 0.67 each on average; Al2's p orbital along the axis of Vzz holds 0.79 electrons, and the two across it 0.73 each on average; Al3's p orbital along the axis of Vzz holds 0.82 electrons, and the two across it 0.68 each on average. These counts move charge from anions to cations, so they compare only between sites with like neighbours, and to about 0.03 electron. In our tests an imbalance of under 0.2 electron followed the gradient poorly.", "At W, Mo and Ge, a coarser mesh of k-points may change the gradient by up to a quarter, or by 0.04 × 10²¹ V/m² where it is small.", "Where the asymmetry is near 1, Vzz's sign and axis say little."]}, "run_times": {"this_property": ["r²SCAN single point with electric field gradients, 2 runs (9 atoms): 27 s (1,521 k-points) and 50 s (2,880 k-points) on 16 vCPUs (AMD EPYC).", "r²SCAN single point (9 atoms, 600 k-points): 17 s on 16 vCPUs (AMD EPYC).", "Together these used 25 vCPU-minutes."]}}